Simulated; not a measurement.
{"formula": "La4Ir2Br", "space_group": "R-3m", "property": "Bader charges", "method": {"name": "r²SCAN+rVV10, with Bader's analysis of the density", "program": "our DFT code", "known_error": "In our tests on over 100 crystals, our DFT code's and VASP's mean charges of an element differed by 0.01 e in the median, and by about 0.3 e at most, in perchlorates, where our DFT code's match a calculation with all the electrons."}, "notes": ["Sites are numbered by element in the order of the structure's list, and are given only where an element's atoms differ by 0.05 e or more.", "A Bader charge is not an oxidation state: in a salt it's usually smaller, and in an alloy it also counts how the atoms share the space.", "Our own script averages the atoms' charges, and gives any maximum of the density on a bond between two like atoms of a non-metal or metalloid to those atoms.", "Electrons between the atoms, as in an electride, count as an atom's unless the density has a maximum there.", "The values leave out spin–orbit coupling."], "structure": {"cell": {"a": 4.21, "c": 43.206}, "sites": [["La", "6c", 0, 0, 0.1239], ["La", "6c", 0, 0, 0.279], ["Ir", "6c", 0, 0, 0.4228], ["Br", "3a", 0, 0, 0]], "relaxed_in": "r²SCAN+rVV10", "starting_structure": "a calculated one from the Alexandria database"}, "values": {"mean_charges_e": {"La": 1.24, "Ir": -2.05, "Br": -0.85}, "charges_of_unlike_sites_e": {"La1": 1.01, "La2": 1.46}, "mean_basin_volumes_Å3": {"La": 29.0, "Ir": 34.3, "Br": 36.7}}, "ground_state": {"method": "r²SCAN+rVV10", "program": "our DFT code", "energy_above_hull_meV_per_atom": 27, "magnetic_order": "none"}, "run_times": {"this_property": ["Our DFT code, r²SCAN+rVV10 single point with Bader charges (7 atoms, 432 k-points): 32 s on 4 vCPUs (Intel Xeon)."]}}